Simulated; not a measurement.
{"formula": "FeAl6Ge2", "space_group": "P-62m", "property": "altermagnetism and spin splitting", "method": {"name": "r²SCAN", "program": "dft", "known_error": "Its classing of a given order agreed with a second analysis for all 137 antiferromagnets in our tests, so it is as sure as the calculated order and structure."}, "notes": ["The remaining notes are on the crystal's structure and ground state.", "r²SCAN puts the magnetic metals Cr, Fe and Co too low in energy beside many of their compounds, so one that has been made can seem unstable, most of all where that element is among its competing phases.", "r²SCAN can give a metal moments that are too large, or that the real one lacks, and can choose the wrong order."], "caution": "The crystal's structure or ground state is in some doubt; see the notes after the results.", "structure": {"cell": {"a": 6.725, "c": 3.629}, "sites": [["Fe", "1a", 0, 0, 0], ["Al", "3f", 0.3671, 0, 0], ["Al", "3g", 0.7527, 0, 0.5], ["Ge", "2d", "1/3", "2/3", 0.5]], "relaxed_in": "r²SCAN", "starting_structure": "a calculated one from the Alexandria database"}, "values": {"is_altermagnet": false, "largest_spin_moment_within_a_sphere_μB": 1.01}, "ground_state": {"method": "r²SCAN", "program": "dft", "energy_above_hull_meV_per_atom": 81, "magnetic_order": "antiferromagnetic", "kind_of_order_is_decided_in_this_method": false}, "notes_on_the_results": {"notes": ["In the calculated order, spins are parallel out to 3.63 Å, and opposed in 2/3 of the Fe–Fe pairs at 6.73 Å and in none at 7.26 Å. The real crystal's pattern can be another.", "It isn't an altermagnet, since a translation takes one spin's atoms to the other's, which makes the two spins' bands the same at every k-point. None of the orders that were searched is one.", "The remaining notes are on the crystal's structure and ground state.", "The magnetic order is undecided, since the lowest states are too close to rank with confidence."]}}